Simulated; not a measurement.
{"material": "amorphous Sr₀.₉Si₀.₁O₀.₉₄N₀.₁ on monolayer WS₂", "family": "amorphous insulators on monolayer channels", "design": {"channel": "WS2", "host": "Sr", "guest": "Si", "share": 0.1, "nitrogen": 0.1}, "what": "one periodic stack of partly crystallised Sr₀.₉Si₀.₁O₀.₉₄N₀.₁ and monolayer WS₂, with two interfaces", "formula": "Sr49W12H8N6O56S24Si6", "method": "A stack is periodic, with one perfect trigonal prismatic sheet of 12 formula units between the two faces of a film of the insulator. The film was melted and quenched alone by the learned potential PET-MAD, with every mass set to 25 u, and four hydrogens on each face, which extra anions balance (two H₂O in an oxide). Restraints kept it within 21 Å, the anions apart, and each hydrogen on an anion near its face. That potential, with D3's dispersion, laid the sheet on the film and set the stack's height. Then r²SCAN+rVV10 relaxed its atoms for up to about eight steps at Γ, and r²SCAN at one other k-point lined up the sheet and the film's middle by the potentials at their atoms. The insulator's edges are medians over 5 cells of the glass alone, which PET-MAD quenched and r²SCAN relaxed. They are from PBE0 with 1/ε∞ of exact exchange, in one snapshot of PET-MAD's zero-point and 300 K vibrations. The sheet is cut from the 2H crystal, as r²SCAN+rVV10 relaxes that. Its edges are the free sheet's in HSE06, each moved as spin–orbit coupling moves r²SCAN's. The code is our DFT code, but for the crystal, the spin–orbit shifts and the glass's ε∞, which are VASP's.", "check_against_measurements": {"summary": "This method failed its check, against 20 barriers for holes by photoemission on MoS₂ and WS₂ of one or more layers. A change of insulator was 1.31 eV off (root mean square), where 0.5 was allowed and predicting no change gives 1.28. The values were 1.0 eV off, and the worst, one each of TiO₂ and ZnO, 2.5 eV. Three changes of channel on silica were 0.95 eV off, against 0.57. Six conduction edges by internal photoemission were from 0.4 eV too low to 1.4 eV too high. These figures are from before hydrogen was tethered to the anions in the melt. The channel's gap, which the barrier for electrons subtracts, is unchecked, as are the density, the permittivity and the bonds.", "properties": {}}, "caveats": ["The barriers rest on the dipoles of the film's faces, which the potential and the assumed amount of hydrogen set, and the standard errors leave that out. The potential feels no long-range field, and nothing keeps a film unpolarised. So a stack's barriers are for the film's middle, between faces whose own can differ by 2 eV. An insulator that is grown on a sheet may meet it quite differently, and its screening of the sheet's gap isn't included.", "A stack has a gap if r²SCAN gives it over 0.3 eV at its one k-point. The others are averaged in, and the mean is unsound if they are the majority.", "By our own rule, a cell is partly crystallised if its cations' strongest Bragg peak is over half a perfect crystal's. Glassy ones have 0.15 to 0.4 of it, and some lie between.", "The hybrid's gaps of these glasses can miss those of real films by about 2 eV either way. Silica's is 9.9 eV against a measured 8.9 (Afanas'ev and Stesmans, 2000).", "The quick quench leaves defects in some films, such as molecules of water, or silicon with under four anions."], "this_stack": {"electron_barrier_ev": null, "hole_barrier_ev": null, "r2scan_gap_at_one_k_point_ev": 0.005}, "mean_of_all_stacks": {"electron_barrier_ev": null, "hole_barrier_ev": null, "percent_with_a_gap": 12.5}, "partly_crystallised": true, "strongest_bragg_peak_of_the_cations": 0.536, "closest_pair_across_without_hydrogen": {"atoms": "S–Sr", "angstrom": 2.99}, "hydrogens_on_no_anion": 0, "oxygens_with_two_or_more_hydrogens": 0, "silicons_with_under_four_anions": 0, "quench_ps": 15.3, "structure_from_learned_potential": {"lattice_angstrom": [[10.97, 0.0, 0.0], [-5.485, 9.5, 0.0], [0.0, 0.0, 26.871]], "sites_fractional": [["W", 0.1811, 0.6537, 0.0489], ["S", 0.847, 0.3206, 0.9902], ["S", 0.8491, 0.3212, 0.107], ["W", 0.3471, 0.9861, 0.0494], ["S", 0.0154, 0.6536, 0.9905], ["S", 0.0142, 0.6533, 0.107], ["W", 0.181, 0.1522, 0.0477], ["S", 0.8485, 0.8205, 0.9896], ["S", 0.8472, 0.8205, 0.1062], ["W", 0.3498, 0.4882, 0.0473], ["S", 0.0142, 0.1536, 0.9895], ["S", 0.0133, 0.1526, 0.1045], ["W", 0.5142, 0.8195, 0.0486], ["S", 0.1811, 0.4869, 0.9903], ["S", 0.1823, 0.4853, 0.1051], ["W", 0.515, 0.3204, 0.0483], ["S", 0.1823, 0.9855, 0.9907], ["S", 0.1799, 0.987, 0.107], ["W", 0.6808, 0.6541, 0.0479], ["S", 0.3481, 0.3194, 0.9901], ["S", 0.3476, 0.3206, 0.1054], ["W", 0.8466, 0.9861, 0.0478], ["S", 0.5152, 0.655, 0.9892], ["S", 0.5149, 0.6534, 0.1056], ["W", 0.682, 0.1545, 0.0489], ["S", 0.3476, 0.82, 0.9908], ["S", 0.3475, 0.8192, 0.1074], ["W", 0.8483, 0.4867, 0.0487], ["S", 0.5137, 0.1518, 0.9913], ["S", 0.5146, 0.155, 0.1068], ["W", 0.0147, 0.8202, 0.0485], ["S", 0.6817, 0.4869, 0.9902], ["S", 0.6806, 0.4875, 0.1065], ["W", 0.013, 0.32, 0.0477], ["S", 0.6795, 0.9868, 0.9902], ["S", 0.6813, 0.9871, 0.1067], ["O", 0.5709, 0.8539, 0.8473], ["O", 0.9328, 0.8125, 0.5633], ["Sr", 0.3842, 0.8616, 0.7765], ["Sr", 0.5638, 0.7556, 0.4672], ["N", 0.3782, 0.517, 0.2177], ["Si", 0.5072, 0.0439, 0.5162], ["Sr", 0.4309, 0.8464, 0.3527], ["Sr", 0.8254, 0.9395, 0.8657], ["O", 0.1954, 0.6303, 0.7307], ["O", 0.0379, 0.047, 0.3433], ["O", 0.0003, 0.3088, 0.4162], ["N", 0.4298, 0.3944, 0.5964], ["O", 0.628, 0.5595, 0.4853], ["Sr", 0.2415, 0.4485, 0.7692], ["O", 0.9234, 0.1936, 0.6238], ["Sr", 0.2616, 0.4985, 0.3906], ["O", 0.7142, 0.4543, 0.7755], ["Sr", 0.3959, 0.1173, 0.4217], ["Sr", 0.977, 0.9376, 0.2373], ["Sr", 0.7344, 0.1182, 0.4272], ["O", 0.9814, 0.2354, 0.7246], ["O", 0.3576, 0.0289, 0.333], ["O", 0.2299, 0.4428, 0.2994], ["N", 0.1207, 0.5168, 0.2216], ["O", 0.607, 0.1141, 0.7964], ["Sr", 0.9252, 0.856, 0.652], ["O", 0.0791, 0.0278, 0.8818], ["O", 0.2102, 0.6551, 0.6315], ["Sr", 0.0465, 0.3809, 0.5004], ["O", 0.144, 0.9382, 0.4548], ["O", 0.85, 0.6776, 0.3847], ["Sr", 0.6873, 0.9799, 0.2401], ["O", 0.5214, 0.6758, 0.3786], ["Si", 0.4606, 0.4116, 0.6592], ["O", 0.283, 0.2666, 0.7921], ["O", 0.7552, 0.4577, 0.5907], ["Si", 0.1082, 0.6061, 0.6805], ["O", 0.0623, 0.7864, 0.2649], ["Sr", 0.2999, 0.9477, 0.2411], ["N", 0.6883, 0.1394, 0.5274], ["O", 0.8169, 0.9418, 0.4532], ["Sr", 0.7197, 0.5048, 0.8658], ["N", 0.4027, 0.963, 0.569], ["Sr", 0.2774, 0.2116, 0.3149], ["O", 0.1871, 0.6822, 0.3837], ["O", 0.611, 0.8083, 0.5633], ["O", 0.2247, 0.1205, 0.2336], ["Sr", 0.5412, 0.6152, 0.2879], ["O", 0.7484, 0.2132, 0.6858], ["Sr", 0.7881, 0.8696, 0.3566], ["Sr", 0.5993, 0.4913, 0.3945], ["Sr", 0.8466, 0.0173, 0.5404], ["Sr", 0.5408, 0.2353, 0.598], ["O", 0.9572, 0.5805, 0.8509], ["Sr", 0.2878, 0.9372, 0.6666], ["O", 0.9285, 0.1319, 0.234], ["Sr", 0.9265, 0.5514, 0.2438], ["O", 0.2921, 0.5655, 0.4904], ["Si", 0.9124, 0.2643, 0.6755], ["Sr", 0.662, 0.621, 0.5781], ["O", 0.9739, 0.5607, 0.4925], ["Sr", 0.9268, 0.4941, 0.3878], ["Sr", 0.4735, 0.2265, 0.7719], ["Sr", 0.53, 0.0372, 0.8784], ["Sr", 0.1709, 0.6121, 0.8848], ["O", 0.0827, 0.3637, 0.8459], ["Sr", 0.7136, 0.3804, 0.4989], ["O", 0.3684, 0.5694, 0.8557], ["Sr", 0.3757, 0.3796, 0.5038], ["Sr", 0.9653, 0.2439, 0.3123], ["Sr", 0.0891, 0.8475, 0.8237], ["O", 0.3303, 0.4176, 0.6874], ["O", 0.0123, 0.6834, 0.6758], ["O", 0.609, 0.5616, 0.6722], ["Si", 0.2723, 0.5613, 0.253], ["O", 0.4881, 0.2856, 0.6807], ["Sr", 0.4676, 0.6915, 0.6826], ["Sr", 0.0945, 0.8421, 0.3516], ["O", 0.7273, 0.8673, 0.6784], ["Sr", 0.17, 0.2665, 0.6181], ["O", 0.4976, 0.6828, 0.7717], ["Sr", 0.7207, 0.6816, 0.7557], ["N", 0.4738, 0.945, 0.4622], ["O", 0.5408, 0.3921, 0.3022], ["O", 0.2875, 0.8495, 0.8587], ["O", 0.8996, 0.9157, 0.7834], ["O", 0.373, 0.7249, 0.2732], ["O", 0.3318, 0.3091, 0.4107], ["Sr", 0.3702, 0.7228, 0.5637], ["Sr", 0.0755, 0.1215, 0.4302], ["Sr", 0.1591, 0.2843, 0.2005], ["O", 0.1479, 0.0486, 0.64], ["O", 0.8084, 0.1618, 0.8779], ["Sr", 0.9868, 0.623, 0.5798], ["Sr", 0.1896, 0.0173, 0.5452], ["Sr", 0.719, 0.0076, 0.7462], ["O", 0.4848, 0.914, 0.6918], ["O", 0.9901, 0.4386, 0.6696], ["Sr", 0.265, 0.2927, 0.874], ["O", 0.2476, 0.9739, 0.7522], ["Sr", 0.6474, 0.004, 0.6244], ["Si", 0.5175, 0.6907, 0.8336], ["Sr", 0.7565, 0.4432, 0.6861], ["Sr", 0.8506, 0.3395, 0.8034], ["O", 0.7448, 0.812, 0.2688], ["O", 0.664, 0.3033, 0.4092], ["O", 0.1136, 0.1996, 0.5252], ["O", 0.6917, 0.0362, 0.3371], ["Sr", 0.1149, 0.0972, 0.7403], ["O", 0.865, 0.3927, 0.3082], ["Sr", 0.6249, 0.2182, 0.3168], ["Sr", 0.214, 0.7554, 0.4645], ["O", 0.6537, 0.6717, 0.8462], ["O", 0.5614, 0.1142, 0.2304], ["Sr", 0.8903, 0.7551, 0.4701], ["O", 0.4971, 0.27, 0.8776], ["O", 0.4584, 0.1795, 0.5087], ["H", 0.5749, 0.1635, 0.1995], ["H", 0.5216, 0.3723, 0.2671], ["H", 0.1472, 0.562, 0.1873], ["H", 0.421, 0.5774, 0.1869], ["H", 0.9987, 0.2834, 0.8594], ["H", 0.1039, 0.0066, 0.9137], ["H", 0.8477, 0.2046, 0.9095], ["H", 0.4867, 0.2547, 0.913]]}, "structure_after_r2scan": {"lattice_angstrom": [[10.97, 0.0, 0.0], [-5.485, 9.5, 0.0], [0.0, 0.0, 26.871]], "sites_fractional": [["W", 0.2112, 0.6441, 0.0485], ["S", 0.8787, 0.3119, 0.9896], ["S", 0.8787, 0.3114, 0.1082], ["W", 0.3757, 0.9768, 0.0485], ["S", 0.0434, 0.6442, 0.9906], ["S", 0.0436, 0.6454, 0.106], ["W", 0.2125, 0.1417, 0.0481], ["S", 0.8771, 0.8098, 0.9891], ["S", 0.8776, 0.8102, 0.1066], ["W", 0.3828, 0.4798, 0.0479], ["S", 0.0448, 0.1445, 0.9902], ["S", 0.0435, 0.1406, 0.1052], ["W", 0.5456, 0.8093, 0.0482], ["S", 0.2111, 0.4758, 0.9903], ["S", 0.2134, 0.4775, 0.1054], ["W", 0.5439, 0.3112, 0.0486], ["S", 0.2131, 0.9777, 0.9892], ["S", 0.2116, 0.9773, 0.1075], ["W", 0.7098, 0.6446, 0.048], ["S", 0.3778, 0.3104, 0.9902], ["S", 0.3775, 0.311, 0.1068], ["W", 0.8758, 0.9749, 0.0478], ["S", 0.5459, 0.6454, 0.9887], ["S", 0.5459, 0.6444, 0.1067], ["W", 0.717, 0.1456, 0.0487], ["S", 0.3784, 0.8108, 0.9901], ["S", 0.3784, 0.8104, 0.1068], ["W", 0.8769, 0.4745, 0.0486], ["S", 0.5469, 0.1438, 0.9913], ["S", 0.5462, 0.1441, 0.1061], ["W", 0.0467, 0.8149, 0.0479], ["S", 0.7115, 0.4771, 0.9902], ["S", 0.7114, 0.478, 0.1068], ["W", 0.0406, 0.3095, 0.0484], ["S", 0.7104, 0.9761, 0.9896], ["S", 0.7111, 0.9755, 0.107], ["O", 0.5592, 0.8465, 0.8543], ["O", 0.9226, 0.8144, 0.5642], ["Sr", 0.3747, 0.8595, 0.7768], ["Sr", 0.5565, 0.7606, 0.4673], ["N", 0.374, 0.5416, 0.2117], ["Si", 0.4917, 0.0477, 0.5171], ["Sr", 0.4235, 0.8529, 0.3514], ["Sr", 0.8187, 0.9385, 0.8642], ["O", 0.1821, 0.6268, 0.7315], ["O", 0.0298, 0.0528, 0.3411], ["O", 0.9936, 0.3149, 0.4156], ["N", 0.4182, 0.3979, 0.5974], ["O", 0.6201, 0.564, 0.4849], ["Sr", 0.2348, 0.4488, 0.7712], ["O", 0.9079, 0.1925, 0.6212], ["Sr", 0.2546, 0.5051, 0.389], ["O", 0.7051, 0.4512, 0.7761], ["Sr", 0.3883, 0.1262, 0.4214], ["Sr", 0.9724, 0.9506, 0.2427], ["Sr", 0.7314, 0.1279, 0.425], ["O", 0.9698, 0.2299, 0.7216], ["O", 0.3502, 0.0368, 0.3336], ["O", 0.2262, 0.4538, 0.2945], ["N", 0.1123, 0.531, 0.2185], ["O", 0.5976, 0.1079, 0.7966], ["Sr", 0.914, 0.8576, 0.6536], ["O", 0.0689, 0.0135, 0.8827], ["O", 0.1987, 0.6557, 0.6321], ["Sr", 0.0424, 0.3876, 0.5003], ["O", 0.1369, 0.9436, 0.454], ["O", 0.8427, 0.6845, 0.3855], ["Sr", 0.6818, 0.9921, 0.2403], ["O", 0.5131, 0.6822, 0.377], ["Si", 0.4496, 0.4134, 0.6606], ["O", 0.2766, 0.2659, 0.7934], ["O", 0.7419, 0.4551, 0.5897], ["Si", 0.0955, 0.604, 0.6809], ["O", 0.0556, 0.7956, 0.2671], ["Sr", 0.2922, 0.9517, 0.242], ["N", 0.6749, 0.1346, 0.5236], ["O", 0.8099, 0.9486, 0.4524], ["Sr", 0.7077, 0.4987, 0.8652], ["N", 0.3884, 0.9632, 0.5685], ["Sr", 0.2722, 0.2181, 0.3146], ["O", 0.1816, 0.6892, 0.3847], ["O", 0.6013, 0.8108, 0.561], ["O", 0.2202, 0.1303, 0.2325], ["Sr", 0.5287, 0.6194, 0.2855], ["O", 0.7357, 0.2114, 0.6849], ["Sr", 0.7791, 0.8741, 0.3566], ["Sr", 0.5924, 0.4992, 0.3935], ["Sr", 0.8398, 0.02, 0.5408], ["Sr", 0.5234, 0.2378, 0.5996], ["O", 0.9467, 0.5705, 0.853], ["Sr", 0.2739, 0.9319, 0.6667], ["O", 0.9247, 0.1444, 0.2331], ["Sr", 0.9188, 0.5606, 0.2461], ["O", 0.286, 0.5715, 0.4892], ["Si", 0.8993, 0.2624, 0.6738], ["Sr", 0.6511, 0.6242, 0.5794], ["O", 0.9658, 0.5663, 0.4923], ["Sr", 0.9199, 0.5024, 0.389], ["Sr", 0.4642, 0.2219, 0.7715], ["Sr", 0.5198, 0.0332, 0.8781], ["Sr", 0.164, 0.6052, 0.8855], ["O", 0.073, 0.3558, 0.8466], ["Sr", 0.704, 0.3868, 0.4986], ["O", 0.3621, 0.5607, 0.8578], ["Sr", 0.3672, 0.3843, 0.5043], ["Sr", 0.96, 0.2526, 0.3122], ["Sr", 0.0747, 0.8351, 0.8219], ["O", 0.3193, 0.4178, 0.6893], ["O", 0.9997, 0.6818, 0.6766], ["O", 0.599, 0.5622, 0.6734], ["Si", 0.2647, 0.5765, 0.2494], ["O", 0.477, 0.2872, 0.6818], ["Sr", 0.4545, 0.6897, 0.6843], ["Sr", 0.0878, 0.8493, 0.3533], ["O", 0.7121, 0.8658, 0.6764], ["Sr", 0.159, 0.2704, 0.6198], ["O", 0.4885, 0.6867, 0.7744], ["Sr", 0.7079, 0.6783, 0.7561], ["N", 0.4687, 0.9532, 0.4626], ["O", 0.5347, 0.4003, 0.3005], ["O", 0.2743, 0.8417, 0.859], ["O", 0.8899, 0.9142, 0.7811], ["O", 0.3626, 0.7385, 0.2712], ["O", 0.3236, 0.3152, 0.4093], ["Sr", 0.3599, 0.7225, 0.5645], ["Sr", 0.0673, 0.1269, 0.4296], ["Sr", 0.156, 0.297, 0.2009], ["O", 0.1377, 0.0503, 0.6401], ["O", 0.8001, 0.1597, 0.8784], ["Sr", 0.9746, 0.6235, 0.5807], ["Sr", 0.177, 0.0201, 0.546], ["Sr", 0.7119, 0.008, 0.7446], ["O", 0.4719, 0.9122, 0.6919], ["O", 0.9778, 0.437, 0.6687], ["Sr", 0.2547, 0.2834, 0.8749], ["O", 0.2371, 0.9706, 0.7526], ["Sr", 0.6341, 0.0015, 0.6245], ["Si", 0.5095, 0.6876, 0.8364], ["Sr", 0.746, 0.4421, 0.6866], ["Sr", 0.8444, 0.3384, 0.804], ["O", 0.7331, 0.8204, 0.2691], ["O", 0.6553, 0.3097, 0.409], ["O", 0.1052, 0.2039, 0.5242], ["O", 0.6866, 0.0458, 0.3365], ["Sr", 0.1097, 0.0986, 0.7404], ["O", 0.8594, 0.4001, 0.3099], ["Sr", 0.6185, 0.2269, 0.3169], ["Sr", 0.2064, 0.7607, 0.4656], ["O", 0.6487, 0.6708, 0.8461], ["O", 0.5521, 0.1222, 0.2313], ["Sr", 0.8818, 0.7604, 0.4707], ["O", 0.4881, 0.2627, 0.8791], ["O", 0.4493, 0.1827, 0.509], ["H", 0.5638, 0.1741, 0.2011], ["H", 0.5172, 0.3752, 0.2656], ["H", 0.1407, 0.5784, 0.1845], ["H", 0.4314, 0.6214, 0.1874], ["H", 0.987, 0.2777, 0.8604], ["H", 0.1065, 0.9899, 0.9112], ["H", 0.8393, 0.2048, 0.9098], ["H", 0.4835, 0.2558, 0.9149]]}, "definitions": "The barrier for holes is the channel's valence edge less the insulator's, and that for electrons is the insulator's conduction edge less the channel's. By our own rule, the glass's valence edge passes over one filled level for every 20 anions, which in oxides usually puts it 0.2 to 0.7 eV under the highest, and with nitrogen can put it further. Its conduction edge passes over up to as many empty levels that are spread over fewer than ten atoms.", "notes_on_the_results": {"why_null": "Most of this design's stacks have no gap, so charge can cross their interfaces and pin the line-up. The mean barriers are left null, as are those of each stack with no gap."}, "run_times": ["r²SCAN and HSE06 on the channel in our DFT code, 2 runs (3 to 12 atoms): 22 to 28 s each on 16 vCPUs (AMD EPYC, Intel Xeon).", "melt, quench and vibrations of the glass with PET-MAD, 6 runs (102 atoms): 2,215 to 2,663 s each on 4 vCPUs (AMD EPYC).", "r²SCAN relaxation of the glass in our DFT code, 5 runs (102 atoms): 178 to 888 s each on 16 vCPUs (AMD EPYC, Intel Xeon).", "levels of the glass in our DFT code, once with HSE06 and twice with dielectric-dependent PBE0, 5 runs (102 atoms): 378 to 586 s each on 16 vCPUs (AMD EPYC, Intel Xeon).", "r²SCAN relaxation of the glass in our DFT code, with no result: 641 s on 16 vCPUs (AMD EPYC).", "melt and quench of the film with PET-MAD, 16 runs (125 atoms): 1,751 to 2,594 s each on 4 vCPUs (AMD EPYC).", "relaxation of the sheet on the film with PET-MAD and D3, 16 runs (161 atoms): 197 to 983 s each on 4 vCPUs (AMD EPYC, Intel Xeon).", "r²SCAN+rVV10 relaxation of the stack in our DFT code, 16 runs (161 atoms): 87 to 239 s each on 16 vCPUs (AMD EPYC, Intel Xeon)."]}